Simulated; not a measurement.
{"formula": "SrLa4Pt4", "space_group": "I4/m", "property": "electric field gradients and quadrupole couplings", "method": {"name": "r²SCAN", "program": "dft", "known_error": "These runs use's own PAW data, which differ from the ground state's."}, "notes": ["The gradients are for atoms at rest. Vzz is the tensor's principal value of largest size. A coupling is the size of eQVzz/h, for the isotope's tabulated quadrupole moment Q (Stone, IAEA, INDC(NDS)-0833, 2021).", "Spin–orbit coupling is left out, which can move the gradients at and beside Pt. In our tests it moved some heavy elements' by next to nothing, and Bi's in Bi₂Se₃ by over half.", "We haven't compared a gradient at Pt with measurement, so the known error doesn't cover it."], "caution": "Some of these results are doubtful; see the notes after them.", "structure": {"cell": {"a": 9.663, "c": 5.933}, "sites": [["Sr", "2a", 0, 0, 0], ["La", "8h", 0.1793, 0.3896, 0], ["Pt", "8h", 0.111, 0.6927, 0]], "relaxed_in": "r²SCAN", "starting_structure": "a calculated one from the Alexandria database"}, "values": {"sites": {"Sr": {"Vzz_1e21_V_per_m2": 7.77, "asymmetry": 0.0, "isotope": "87Sr", "quadrupole_coupling_size_MHz": 57.3, "highest_NQR_line_MHz": 9.55}, "La": {"Vzz_1e21_V_per_m2": 5.47, "asymmetry": 0.09, "isotope": "139La", "quadrupole_coupling_size_MHz": 27.3, "highest_NQR_line_MHz": 5.84}, "Pt": {"Vzz_1e21_V_per_m2": -11.5, "asymmetry": 0.28, "Vzz_axis": "at right angles to c (along its bonds to La and Sr)"}}}, "ground_state": {"method": "r²SCAN", "program": "dft", "energy_above_hull_meV_per_atom": 31, "magnetic_order": "none"}, "notes_on_the_results": {"notes": ["By Löwdin's projections in the DFT code, Pt's d orbitals hold 9.05 electrons, and dxy + dx²−y² − (dxz + dyz)/2 − dz² is −0.05, with z along the axis of Vzz. These counts move charge from anions to cations, so they compare only between sites with like neighbours, and to about 0.03 electron. A positive imbalance makes Vzz more positive, but uneven p orbitals, which aren't counted, often outweigh it.", "The gradient at Pt is what is left of large parts that cancel.", "At Sr and La, a coarser mesh of k-points may change the gradient by up to a quarter, or by 0.04 × 10²¹ V/m² where it is small."]}, "run_times": {"this_property": ["r²SCAN single point with electric field gradients (9 atoms, 1,440 k-points): 3.6 min on 4 vCPUs (Intel Xeon).", "r²SCAN single point with electric field gradients on a coarser k-mesh as a check (9 atoms, 768 k-points): 2.0 min on 4 vCPUs (Intel Xeon).", "r²SCAN single point (9 atoms, 320 k-points): 36 s on 4 vCPUs (AMD EPYC).", "Together these used 25 vCPU-minutes."]}}